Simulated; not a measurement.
{"formula": "ScOF", "space_group": "Fddd", "property": "effective masses", "method": {"name": "r²SCAN without spin–orbit coupling or phonons, as the bare bands' conductivity masses, averaged over each edge's carriers at 300 K", "program": "The DFT code and BoltzTraP2 26.3.1", "known_error": "In our tests against HSE06 with spin–orbit coupling, r²SCAN's mean masses were 8% off for the electrons of 12 semiconductors and 13% off for the holes of nine, which were mostly too light."}, "notes": ["A carrier's mass is the harmonic mean over directions.", "The distance to the next band is the least at one k-point, among the states within 0.1 eV of the edge.", "Coordinates of k are in the reciprocal axes of the conventional cell.", "The remaining notes are on the crystal's structure and ground state.", "The gap in r²SCAN is typically 20 to 30% too narrow, by our tests."], "caution": "Some of these results are doubtful; see the notes after them.", "structure": {"origin_choice": 2, "cell": {"a": 6.963, "b": 8.041, "c": 9.947}, "sites": [["Sc", "16f", 0.125, 0.4249, 0.125], ["O", "16g", 0.125, 0.125, 0.4907], ["F", "16c", 0, 0, 0]], "relaxed_in": "r²SCAN", "starting_structure": "a calculated one from the Open Quantum Materials Database"}, "values": {"electron_mass_mₑ": 1.9, "electron_masses_by_direction_mₑ": {"along a": 1.8, "along b": 1.9, "along c": 2.1}, "electron_density_of_states_mass_mₑ": 3.2, "effective_density_of_conduction_states_at_300_K_per_cm3": 1.5e+20, "conduction_bottom_at": "near k = (0.92, 0, 0)", "distance_to_the_next_conduction_band_eV": 0.0, "hole_mass_mₑ": 2.2, "hole_masses_by_direction_mₑ": {"along a": 1.4, "along c": 2.9, "along b": 3.2}, "hole_density_of_states_mass_mₑ": 8.6, "effective_density_of_valence_states_at_300_K_per_cm3": 6.3e+20, "valence_top_at": "near k = (0.48, 0.25, 0)", "distance_to_the_next_valence_band_eV": 0.0}, "ground_state": {"method": "r²SCAN", "program": "dft", "energy_above_hull_meV_per_atom": 35, "magnetic_order": "none"}, "notes_on_the_results": {"notes": ["HSE06 puts the valence top at Γ, so the holes' masses may differ from these.", "The remaining notes are on the crystal's structure and ground state.", "The crystal lies 35 meV per atom above another structure of this formula, one from the Materials Project in space group P2_1/c."]}, "run_times": {"this_property": ["r²SCAN single point with band energies, 3 runs (12 atoms, 75 k-points): from 5 s (bands at 2 k-points) to 9 s (bands at 86 k-points) on 4 vCPUs (AMD EPYC), summing to 21 s.", "r²SCAN single point with band energies, 4 runs (12 atoms, 75 k-points): from 8 s (bands at 320 k-points) to 11 s (bands at 267 k-points) on 16 vCPUs (AMD EPYC), summing to 37 s.", "BoltzTraP2, band interpolation and Boltzmann transport (12 atoms, 6 bands, 586 irreducible k-points): 38 s on 4 vCPUs (AMD EPYC).", "Together these used 14 vCPU-minutes."]}}